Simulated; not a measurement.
{"formula": "Ba2Ag2Au15", "space_group": "R-3m", "property": "optical response and colour of a metal", "method": {"name": "r²SCAN", "program": "dft", "known_error": "In our tests on 21 metals, its reflectance near 633 nm missed the measured one by 4 percentage points in the median, but by 19 to 28 in copper, TiN and AuAl₂, and in an earlier test by 38 in VN."}, "notes": ["The spectrum is that of independent particles, without local fields or spin–orbit coupling. The free electrons' damping isn't calculated, but taken as 0.1 eV. The transitions between bands are smeared by 0.1 eV, and their lifetimes, which would smooth peaks and dips, are left out.", "A reflectance is a flat surface's at normal incidence, and the colour is that of its mirror reflection in daylight. They and ε are means over polarisations. The film is free-standing and has that mean ε, and the sunlight is AM1.5G. The sphere is far smaller than the wavelength, and a value for a range is a mean over photon energy.", "r²SCAN puts the filled d bands of Au too high, so any transitions from them begin too low, in a true metal by some tenths of an eV.", "The lowest plasmon is taken as the first energy at which ε₁ rises through zero with an ε₂ under 2, or under 5 if that zero is sharp."], "values": {"unscreened_plasma_energy_of_free_electrons_eV": 3.95, "least_unscreened_plasma_energy_over_polarisations_eV": 3.63, "polarisation_of_plasmon_and_onset": "along c", "lowest_plasmon_eV": null, "interband_onset_eV": null, "reflectance_percent": {"450 nm": 44, "550 nm": 64, "633 nm": 73, "650 nm": 73}, "permittivity_at_633_nm": {"ε1": -13, "ε2": 11}, "interband_ε2": {"0.5 eV": 146, "0.75 eV": 66, "1 eV": 29, "1.25 eV": 20, "1.5 eV": 17, "2 eV": 10, "3 eV": 7.6, "5 eV": 5.1}, "plasmonic_quality_−ε1/ε2_at_633_nm": 1.1, "colour_CIELAB": {"L*": 84, "a*": 4, "b*": 19, "C*": 20}, "sunlight_absorbed_by_an_opaque_piece_percent": 32, "daylight_through_a_10_nm_film_percent": 44, "width_of_hyperbolic_range_eV": 0.0, "absorption_of_a_small_sphere_in_water_um2_per_um3": {"400 to 700 nm": 29, "700 to 1350 nm": 4.3}, "mean_interband_ε2_from_800_to_2500_nm": 47}, "structure": {"cell": {"a": 9.728, "c": 14.207}, "sites": [["Ba", "6c", 0, 0, 0.3413], ["Ag", "6c", 0, 0, 0.0966], ["Au", "9d", 0.5, 0, 0.5], ["Au", "18f", 0.2989, 0, 0], ["Au", "18h", 0.1662, 0.8338, 0.487]], "relaxed_in": "r²SCAN", "starting_structure": "a calculated one from the Alexandria database"}, "ground_state": {"method": "r²SCAN", "program": "dft", "energy_above_hull_meV_per_atom": 6, "magnetic_order": "none"}, "notes_on_the_results": {"notes": ["The free electrons' plasma energy is 3.95 eV (3.6 across c and 4.5 along c). The plasmon is given for light polarised along c, where the crystal conducts best. That polarisation's ε₁ first rises through zero at 5.41 eV, but with an ε₂ of 3.7 that is too damped to count as a plasmon. With such a loss a zero counts only if its width is under a fifth of its energy, and this one's width is 4.50 eV. That polarisation has no plasmon up to 21 eV.", "Up to 8 eV, the mean ε₂ of the transitions between bands has a local peak of 7.9 at 3.2 eV. For light polarised along c, the ε₂ of the transitions between bands is already over 1 at 0.3 eV, the lowest energy that is looked at, so no onset is given.", "At 633 nm, by axis, ε is −12 + 14i across c and −13 + 5.9i along c. Depending on the polarisation, it reflects 69% across c and 82% along c, a contrast of 12 points by the unrounded values.", "The absorption of a small sphere of it in water has no strong, clear peak between 0.5 and 5 eV, but rises to 79 μm² per μm³ by 5 eV. The sphere's plasmon needs ε₁ near −3.5 and a small ε₂.", "From 3.89 eV to 4.33 eV, ε₁ is negative for one polarisation and positive for another, and that is the widest of several such stretches. But to count as hyperbolic it has to be larger in size than ε₂ in both, and no such range is 0.05 eV wide. Within that stretch it comes nearest at 4.00 eV, where ε is 0.22 + 6.7i across c and −2.1 + 5.5i along c."]}, "run_times": {"this_property": ["r²SCAN single point with independent-particle optics (19 atoms, 175 k-points, 294 bands, k·p interpolation between the k-points): 76 s on 16 vCPUs (Intel Xeon)."]}}